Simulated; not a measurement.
{"formula": "HfTiAl", "space_group": "P6_3/mmc", "property": "plasma frequency and Fermi velocity", "method": {"name": "r²SCAN", "program": "The DFT code and BoltzTraP2 26.3.1", "known_error": "In our tests on 28 metals, its plasma frequencies missed the measured ones by 13% in the median and were mostly too high, most of all in the magnets Fe and FeSn, at 1.7 and 2.6 times the measured."}, "notes": ["BoltzTraP2 interpolated the bands from 168 irreducible k-points. The sums over the Fermi surface are at 300 K, without spin–orbit coupling. The plasma frequency is Drude's, unscreened. All electrons are taken to have one mean free path λ, which isn't calculated. Correlations that make electrons heavier are left out."], "values": {"plasma_frequency_eV": 3.57, "rms_fermi_velocity_1e5_m_per_s": 3.25, "resistivity_times_mean_free_path_1e-16_ohm_m2": 13.0, "lowest_plasma_frequency_eV": 3.24, "highest_plasma_frequency_eV": 4.14, "resistivity_times_mean_free_path_along_best_axis_1e-16_ohm_m2": 10.5, "resistivity_times_mean_free_path_along_worst_axis_1e-16_ohm_m2": 14.8}, "structure": {"cell": {"a": 4.646, "c": 5.81}, "sites": [["Hf", "2a", 0, 0, 0], ["Ti", "2c", "1/3", "2/3", 0.25], ["Al", "2d", "1/3", "2/3", 0.75]], "relaxed_in": "r²SCAN", "starting_structure": "a calculated one from the Open Quantum Materials Database"}, "ground_state": {"method": "r²SCAN", "program": "dft", "energy_above_hull_meV_per_atom": 19, "magnetic_order": "none"}, "notes_on_the_results": {"notes": ["The plasma frequency is 3.24 eV in the ab plane and 4.14 along c, with a root mean square of 3.57. On their own k-mesh, these sums have 0.83 states per eV and atom at the Fermi level.", "The resistivity times λ is 14.8 × 10⁻¹⁶ Ω m² in the ab plane and 10.5 along c, with a harmonic mean of 13.0."]}, "run_times": {"this_property": ["r²SCAN single point with band energies, 3 runs (6 atoms, 567 k-points): from 10 s (bands at 70 k-points) to 16 s (bands at 320 k-points) on 4 vCPUs (AMD EPYC), summing to 38 s.", "BoltzTraP2, band interpolation and Boltzmann transport, 2 runs (6 atoms, 4 bands): 2 s (70 irreducible k-points) and 3 s (168 irreducible k-points) on 4 vCPUs (AMD EPYC).", "Together these used 2.9 vCPU-minutes."]}}